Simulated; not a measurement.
{"formula": "BaGdAuSe2S", "space_group": "Cmcm", "property": "orbital make-up of the electronic states", "method": {"name": "r²SCAN+rVV10, with Löwdin's projections of the states", "program": "our DFT code", "known_error": "In our tests on 61 crystals, our DFT code and VASP agreed within 0.05 eV on a centre and 1 point on a share nine times in ten, but another choice of orbitals often changes a share by 10 to 60% of itself, and typically moves a centre by 0.1 eV, or by 0.3 for an early metal's d and 0.7 for a metal's p."}, "notes": ["Our DFT code projects the states on free atoms' orbitals, made orthogonal by Löwdin's method, and our own script averages over energy, so counts and shares are approximate.", "A shell's centre is the mean energy of the middle 80% of its filled states, over all its element's atoms, and its marks are the means around their 10% and 90% points. Its count includes its share of the bonds, so a formally empty shell has one too.", "r²SCAN puts Gd's filled 4f states about 3 eV too high, and its empty ones too low.", "Energies are from the valence-band top, and states are counted down to −12 eV, or −17 for Ba 5p, Gd 5d, Se 4p and S 3p. A shell may have gaps between its marks, so its centre is a mean and needn't be a level. Weight in a distant band can pull a mark far out, and the centre too.", "The shares of the highest filled and the lowest empty state are means over any states that are degenerate with them. Those within 0.3 eV can differ, since a flatter band nearby can outweigh that state.", "The rest of the states lies in shells that aren't named, such as most elements' outer s, or in no orbital, as between the atoms. Most metals' empty p shells aren't projected on, so their neighbours' counts and shares take in part of that weight.", "The empty d shell of Ba is projected on for the shares, and not for the counts.", "The d shells of Ba and Gd are wide enough to take in part of the neighbours' states, so their weight in the filled states can be too high.", "The remaining notes are on the crystal's structure and ground state.", "The gap in r²SCAN+rVV10 is typically 20 to 30% too narrow, by our tests.", "r²SCAN+rVV10 can choose the wrong magnetic order, or give one to a crystal that really has none."], "structure": {"cell": {"a": 4.198, "b": 13.956, "c": 10.474}, "sites": [["Ba", "4c", 0, 0.2583, 0.25], ["Gd", "4a", 0, 0, 0], ["Au", "4c", 0, 0.5308, 0.25], ["Se", "8f", 0, 0.3584, 0.551], ["S", "4c", 0, 0.9261, 0.25]], "relaxed_in": "r²SCAN+rVV10", "starting_structure": "a calculated one from the Open Quantum Materials Database"}, "values": {"filled_shells": {"Ba 5p": {"electrons_per_atom": 6.0, "centre_eV": -12.92, "lower_mark_eV": -13.7, "upper_mark_eV": -12.1}, "Gd 5d": {"electrons_per_atom": 1.9, "centre_eV": null, "lower_mark_eV": null, "upper_mark_eV": -1.2}, "Gd 4f": {"electrons_per_atom": 7.1, "centre_eV": -4.97, "lower_mark_eV": -5.1, "upper_mark_eV": -4.8}, "Au 5d": {"electrons_per_atom": 9.6, "centre_eV": -3.87, "lower_mark_eV": -5.1, "upper_mark_eV": -1.3}, "Se 4p": {"electrons_per_atom": 4.9, "centre_eV": -2.38, "lower_mark_eV": -4.6, "upper_mark_eV": -0.8}, "S 3p": {"electrons_per_atom": 4.9, "centre_eV": -3.23, "lower_mark_eV": -5.4, "upper_mark_eV": -0.9}}, "shares_within_0.3_eV_of_the_valence_band_top_percent": {"Se 4p": 42, "S 3p": 28, "Au 5d": 21, "Gd 4f": 3, "Ba 5d": 2, "Gd 5d": 2, "the rest": 2}, "shares_within_0.3_eV_of_the_conduction_band_bottom_percent": {"Gd 5d": 38, "Ba 5d": 24, "Gd 4f": 18, "Se 4p": 4, "Au 5d": 3, "S 3p": 2, "the rest": 10}, "shares_of_the_highest_filled_state_percent": {"Se 4p": 43, "S 3p": 31, "Au 5d": 20, "Gd 4f": 3, "Ba 5d": 1, "the rest": 2}, "shares_of_the_lowest_empty_state_percent": {"Gd 5d": 50, "Ba 5d": 30, "Au 5d": 6, "S 3p": 4, "Se 4p": 3, "the rest": 7}}, "ground_state": {"method": "r²SCAN+rVV10", "program": "our DFT code", "energy_above_hull_meV_per_atom": 13, "magnetic_order": "antiferromagnetic"}, "notes_on_the_results": {"notes": ["Part of Gd 5d lies far down, among the s bands, which pull its lower mark down to −11.7 eV, and can pull its centre too, which comes out at −3.64 eV, so neither is given as a value.", "The highest energy at which Ba 5p holds most of the states is −12.65 eV, with no empty range between that and the next filled states.", "These states are calculated without spin–orbit coupling, which would split Au 5d, Ba 5p, Gd 4f and Se 4p."]}, "run_times": {"this_property": ["Our DFT code, r²SCAN+rVV10 single point with density of states, 2 runs (24 atoms, 36 k-points, 336-point k-mesh for the density of states, spin-polarised): 4.9 to 5.0 min each on 16 vCPUs (Intel Xeon).", "Of these, the runs added for the analysis of the shells (methods run: r²SCAN+rVV10) used 79 vCPU-minutes.", "Of these, the runs added for the analysis of the band edges (methods run: r²SCAN+rVV10) used 79 vCPU-minutes.", "A calculation may also rest on runs that weren't added for it."]}}